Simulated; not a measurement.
{"material": "amorphous SiO₂/largely crystalline HfO₂ with an oxide layer of 75% V and 25% Ti", "family": "dipole layers between amorphous silica and largely crystalline hafnia", "design": {"dopant": "V", "codopant": "Ti", "share": 25}, "added_cations_1e14_per_cm2": {"Ti": 1.81, "V": 5.44}, "method": "Learned potentials made this structure. NEP89 quenched the two films, and PET-MAD relaxed them, and then, with every mass set to 25 u, melted the middle of the stack at 5000 K, held it at 3200 K for 4.5 ps, cooled it to 1400 K in 9 ps and then to 100 K, and relaxed it. r²SCAN at 500 eV (PAW, Γ point, dipole correction) then relaxed it for up to 12 steps, towards 0.12 eV/Å. Atoms tagged 0 stayed where the potentials put them, and those tagged 2 moved as one body. The undoped stacks' and crystalline oxides' values were calculated beforehand in the DFT code, with the same PAW files. A threshold shift is the vacuum step of a blank, which is the same stack with a layer of HfO₂, less this stack's.", "check_against_measurements": "This method missed its check: for six elements, differences between mean shifts were 0.32 V off, where 0.25 was allowed and predicting no change gives 0.44. That supports a large change's direction, and not its size. The other quantities are unchecked. Measured with Ti alone, in other stacks: about +0.25 V for 1 nm of its oxide (Maeng et al., Applied Physics Letters 96, 082905, 2010). No measured shift was compared for V.", "limits": "There is no silicon channel, gate metal or fixed charge, and the layer was put at the interface by hand. The potentials have no explicit long-range electrostatics. PET-MAD's energies favour large dipoles more than r²SCAN's do, so it probably exaggerates differences between layers. The slab's free faces can set its gap. The melt's height is fixed by an assumed volume for each oxide, which the added thickness mostly repeats.", "note": "This is one small glass. Its step scatters from glass to glass by 0.6 to 1.2 V, depending on the layer, so only the mean of many is a prediction. A state's shares are as the DFT code divides it among the atoms, and another division would give other shares.", "zero_of_the_shifts": "The blank only adds HfO₂ to HfO₂, which should shift nothing, yet its vacuum step lies 0.26 ± 0.05 V from that of the stack with no layer, for an unknown cause. So the zero of these shifts is unsure by about that much, and those from the blank were mostly more negative than the measured ones. This layer's mean shift is negative from the blank and positive from the stack with no layer, so the calculation doesn't show which way it moves a threshold.", "threshold_shift_of_all_cells_V": {"mean": -0.222, "standard_error": 0.061, "cells": 125, "mean_from_the_stack_with_no_layer": 0.061}, "r2SCAN": {"vacuum_step_hafnia_less_silica_eV": -1.441, "slab_gap_eV": 1.726, "highest_filled_state_shares": {"Si": 0.0, "O": 0.95, "Hf": 0.04, "Ti": 0.0, "V": 0.0}, "lowest_empty_state_shares": {"Si": 0.0, "O": 0.24, "Hf": 0.01, "Ti": 0.0, "V": 0.75}, "threshold_shift_V": -0.032, "largest_force_left_eV_per_angstrom": 0.111, "dopants": {"Ti": {"effective_coordination_number": 4.1, "oxygen_bond_angstrom": 1.858, "share_of_its_oxygens_on_Si": 0.25, "share_of_its_oxygens_on_Hf": 0.5}, "V": {"effective_coordination_number": 3.83, "oxygen_bond_angstrom": 1.731, "share_of_its_oxygens_on_Si": 0.14, "share_of_its_oxygens_on_Hf": 0.52}}, "Si_O_Si_bridges": 45, "oxygens_on_one_Si": 6, "O_O_bonds": 0}, "structure_from_the_learned_potentials": {"cell_angstrom": [10.5, 10.5, 30.0], "elements": "Si Si O O O O O Si O O Si O O O Si O O O Si O O Si Si O O O O Si O O O O Si O Si O Si O Si O O O O O Si O Si Si Si O O Si Si O O O O O O Si O O O O O Si O Si Si O Si O O O O Hf O Hf Hf Hf O O O O O O Hf Hf Hf O O O Hf Hf Hf O O O O O Hf O O O O Hf Hf O O Hf O Hf O O O Hf Hf O O O Hf Hf O O Hf O Hf Hf O Hf O Hf O O O O O O O O O O O O Ti O Ti V O O O O O O V O V V O V O O O V O O O O O O O", "tags": "000111010100000011001001000110110001111011011111100000000101101100010110222122122112112112122112112122221111222212121212121111222122111111112222111111111111111111111111111", "positions_angstrom": [[7.484, 8.54, 6.341], [7.099, 0.85, 6.33], [1.597, 6.34, 5.999], [5.322, 0.524, 12.12], [5.581, 4.641, 12.431], [8.098, 0.328, 11.754], [4.735, 9.194, 9.008], [1.765, 9.134, 11.761], [6.748, 2.186, 5.463], [10.136, 1.86, 11.364], [2.865, 2.581, 6.466], [6.34, 3.605, 7.574], [8.898, 7.745, 6.388], [1.711, 3.65, 6.029], [1.023, 4.974, 6.64], [5.766, 0.5, 7.229], [2.346, 4.977, 12.772], [7.797, 5.975, 13.71], [5.43, 6.338, 6.105], [4.28, 2.982, 5.826], [6.604, 2.541, 11.153], [6.027, 9.98, 8.48], [9.657, 0.68, 8.16], [9.084, 3.97, 14.538], [5.428, 6.012, 7.72], [2.886, 7.628, 7.956], [1.308, 4.886, 8.242], [2.814, 3.633, 13.596], [1.196, 6.216, 10.671], [9.919, 5.189, 6.448], [6.559, 0.323, 9.73], [10.396, 5.839, 13.028], [6.574, 5.019, 8.356], [10.076, 2.051, 8.954], [5.82, 3.424, 6.033], [1.701, 3.088, 10.276], [6.652, 0.917, 11.23], [3.362, 2.346, 12.742], [1.314, 6.172, 12.301], [6.456, 7.503, 5.675], [3.494, 1.213, 10.369], [10.002, 4.44, 10.019], [7.07, 8.876, 7.889], [1.735, 7.727, 12.619], [5.725, 3.912, 10.993], [6.527, 4.864, 9.945], [9.28, 5.532, 14.163], [3.738, 0.947, 11.966], [9.614, 0.302, 11.098], [3.097, 2.569, 8.065], [2.08, 8.963, 5.87], [1.762, 10.338, 6.7], [2.645, 7.499, 6.351], [8.332, 1.097, 7.35], [2.472, 10.2, 8.144], [7.482, 9.965, 5.529], [10.321, 6.966, 8.399], [2.416, 8.788, 10.309], [4.007, 6.961, 5.662], [0.427, 5.674, 9.369], [2.769, 10.234, 12.45], [2.395, 1.121, 5.945], [9.476, 10.281, 9.52], [4.291, 3.663, 10.239], [0.201, 0.15, 7.029], [9.241, 6.435, 7.278], [7.943, 5.784, 7.969], [0.094, 2.908, 10.185], [3.154, 8.936, 8.878], [0.248, 9.783, 11.712], [3.145, 2.655, 9.684], [5.884, 4.93, 5.377], [5.58, 4.228, 22.607], [5.582, 7.729, 22.6], [8.107, 0.735, 22.801], [3.036, 5.973, 18.686], [8.104, 7.733, 22.798], [4.323, 0.728, 24.184], [5.388, 0.659, 20.528], [9.573, 4.231, 24.196], [2.853, 7.725, 22.791], [4.276, 5.6, 17.098], [6.997, 6.389, 17.379], [0.332, 0.741, 22.602], [4.332, 3.621, 18.59], [1.474, 5.987, 21.005], [4.324, 4.226, 24.189], [8.133, 2.728, 19.349], [2.736, 9.553, 19.202], [5.613, 2.48, 24.564], [6.806, 4.31, 19.165], [0.329, 4.228, 22.613], [9.573, 7.732, 24.185], [0.252, 4.332, 20.487], [2.748, 2.437, 19.278], [3.174, 2.474, 24.618], [7.328, 8.033, 19.222], [1.568, 6.129, 16.976], [0.365, 9.483, 24.547], [1.496, 2.466, 20.928], [1.741, 9.479, 23.08], [0.331, 7.727, 22.602], [2.857, 0.731, 22.793], [3.174, 9.476, 24.605], [9.454, 6.099, 20.724], [0.027, 0.713, 20.491], [5.295, 4.16, 20.467], [3.908, 3.992, 14.738], [8.423, 5.986, 24.617], [9.576, 0.732, 24.187], [5.584, 0.738, 22.605], [1.737, 2.478, 23.092], [5.462, 6.581, 15.0], [5.613, 9.479, 24.551], [5.042, 1.469, 16.457], [6.989, 5.981, 23.089], [4.692, 3.552, 16.525], [8.105, 4.232, 22.81], [6.733, 2.335, 20.84], [3.175, 5.981, 24.615], [5.555, 7.803, 20.429], [6.992, 9.483, 23.088], [10.222, 3.018, 16.59], [9.835, 6.971, 18.366], [0.296, 7.615, 20.464], [9.575, 2.578, 20.771], [4.322, 7.726, 24.179], [1.737, 5.976, 23.092], [8.426, 9.482, 24.616], [8.036, 5.962, 19.201], [0.364, 5.983, 24.563], [6.989, 2.482, 23.094], [6.423, 0.081, 18.719], [5.75, 9.127, 16.555], [6.687, 9.558, 21.023], [9.487, 9.25, 20.09], [6.726, 6.094, 20.903], [4.217, 5.862, 20.339], [1.885, 7.707, 19.068], [4.164, 2.453, 20.802], [8.425, 2.481, 24.623], [5.613, 5.98, 24.556], [0.365, 2.478, 24.566], [2.854, 4.227, 22.807], [6.177, 5.222, 14.113], [1.442, 0.715, 19.018], [5.518, 7.107, 16.835], [0.162, 6.967, 16.855], [8.593, 9.569, 17.313], [1.483, 3.093, 14.423], [8.55, 1.341, 15.263], [1.396, 9.492, 20.93], [4.072, 0.771, 18.934], [9.335, 4.329, 18.955], [8.036, 9.646, 18.925], [3.352, 9.796, 17.183], [4.93, 10.448, 17.256], [9.848, 9.955, 15.959], [6.505, 3.856, 15.448], [8.371, 2.853, 15.799], [4.564, 7.695, 18.574], [4.162, 9.39, 20.628], [9.723, 6.33, 15.544], [1.13, 2.367, 15.967], [9.359, 9.375, 14.597], [1.803, 4.302, 19.097], [7.75, 2.582, 17.351], [8.846, 0.815, 19.228], [2.516, 2.62, 16.964], [0.66, 0.705, 15.758], [0.459, 8.676, 16.525]]}, "structure_after_r2SCAN": {"cell_angstrom": [10.5, 10.5, 30.0], "elements": "Si Si O O O O O Si O O Si O O O Si O O O Si O O Si Si O O O O Si O O O O Si O Si O Si O Si O O O O O Si O Si Si Si O O Si Si O O O O O O Si O O O O O Si O Si Si O Si O O O O Hf O Hf Hf Hf O O O O O O Hf Hf Hf O O O Hf Hf Hf O O O O O Hf O O O O Hf Hf O O Hf O Hf O O O Hf Hf O O O Hf Hf O O Hf O Hf Hf O Hf O Hf O O O O O O O O O O O O Ti O Ti V O O O O O O V O V V O V O O O V O O O O O O O", "tags": "000111010100000011001001000110110001111011011111100000000101101100010110222122122112112112122112112122221111222212121212121111222122111111112222111111111111111111111111111", "positions_angstrom": [[7.484, 8.54, 6.341], [7.099, 0.85, 6.33], [1.597, 6.34, 5.999], [5.363, 0.483, 12.104], [5.552, 4.64, 12.322], [8.125, 0.312, 11.75], [4.735, 9.194, 9.008], [1.803, 9.175, 11.755], [6.748, 2.186, 5.463], [10.137, 1.867, 11.362], [2.865, 2.581, 6.466], [6.34, 3.605, 7.574], [8.898, 7.745, 6.388], [1.711, 3.65, 6.029], [1.023, 4.974, 6.64], [5.766, 0.5, 7.229], [2.526, 5.05, 12.6], [7.926, 5.972, 13.401], [5.43, 6.338, 6.105], [4.28, 2.982, 5.826], [6.625, 2.514, 11.143], [6.027, 9.98, 8.48], [9.657, 0.68, 8.16], [9.216, 3.959, 14.277], [5.428, 6.012, 7.72], [2.886, 7.628, 7.956], [1.308, 4.886, 8.242], [2.927, 3.699, 13.424], [1.306, 6.275, 10.569], [9.919, 5.189, 6.448], [6.59, 0.316, 9.716], [10.542, 5.815, 12.852], [6.574, 5.019, 8.356], [10.076, 2.051, 8.954], [5.82, 3.424, 6.033], [1.725, 3.048, 10.281], [6.686, 0.888, 11.217], [3.483, 2.379, 12.641], [1.456, 6.217, 12.182], [6.456, 7.503, 5.675], [3.546, 1.18, 10.33], [10.053, 4.456, 10.047], [7.07, 8.876, 7.889], [1.809, 7.76, 12.592], [5.747, 3.868, 10.922], [6.575, 4.844, 9.935], [9.384, 5.529, 13.919], [3.798, 0.938, 11.926], [9.638, 0.306, 11.089], [3.097, 2.569, 8.065], [2.08, 8.963, 5.87], [1.762, 10.338, 6.7], [2.645, 7.499, 6.351], [8.332, 1.097, 7.35], [2.472, 10.2, 8.144], [7.482, 9.965, 5.529], [10.321, 6.966, 8.399], [2.445, 8.816, 10.314], [4.007, 6.961, 5.662], [0.445, 5.689, 9.354], [2.795, 10.276, 12.453], [2.395, 1.121, 5.945], [9.488, 10.278, 9.516], [4.325, 3.633, 10.167], [0.201, 0.15, 7.029], [9.241, 6.435, 7.278], [7.943, 5.784, 7.969], [0.112, 2.907, 10.183], [3.154, 8.936, 8.878], [0.289, 9.804, 11.693], [3.161, 2.622, 9.67], [5.884, 4.93, 5.377], [5.706, 4.318, 22.208], [5.708, 7.819, 22.201], [8.233, 0.825, 22.402], [3.149, 6.095, 18.349], [8.23, 7.823, 22.399], [4.449, 0.818, 23.785], [5.509, 0.741, 20.137], [9.699, 4.321, 23.797], [2.979, 7.816, 22.392], [4.444, 5.637, 16.839], [7.15, 6.452, 17.005], [0.458, 0.832, 22.204], [4.545, 3.564, 18.24], [1.631, 6.089, 20.577], [4.45, 4.317, 23.791], [8.277, 2.83, 18.97], [2.866, 9.651, 18.826], [5.739, 2.571, 24.165], [6.957, 4.403, 18.788], [0.455, 4.319, 22.214], [9.699, 7.822, 23.786], [0.398, 4.419, 20.084], [2.873, 2.491, 18.901], [3.3, 2.564, 24.22], [7.473, 8.116, 18.821], [1.718, 6.198, 16.597], [0.491, 9.573, 24.148], [1.617, 2.542, 20.535], [1.867, 9.569, 22.681], [0.457, 7.818, 22.204], [2.983, 0.822, 22.395], [3.3, 9.567, 24.206], [9.602, 6.18, 20.35], [0.147, 0.797, 20.111], [5.43, 4.205, 20.083], [3.991, 4.056, 14.576], [8.549, 6.077, 24.219], [9.702, 0.823, 23.789], [5.71, 0.829, 22.206], [1.863, 2.569, 22.694], [5.548, 6.661, 14.688], [5.738, 9.57, 24.153], [5.189, 1.482, 16.057], [7.115, 6.071, 22.69], [4.903, 3.556, 16.238], [8.23, 4.322, 22.411], [6.862, 2.424, 20.441], [3.3, 6.072, 24.217], [5.702, 7.89, 20.048], [7.118, 9.573, 22.689], [10.297, 2.904, 16.34], [9.997, 7.078, 18.025], [0.427, 7.71, 20.072], [9.713, 2.682, 20.383], [4.448, 7.816, 23.78], [1.863, 6.066, 22.693], [8.552, 9.572, 24.217], [8.179, 6.046, 18.828], [0.489, 6.074, 24.165], [7.115, 2.573, 22.696], [6.525, 0.134, 18.318], [5.902, 9.164, 16.169], [6.842, 9.649, 20.611], [9.613, 9.337, 19.721], [6.874, 6.193, 20.513], [4.37, 5.913, 19.954], [2.012, 7.819, 18.659], [4.279, 2.514, 20.457], [8.551, 2.571, 24.224], [5.739, 6.07, 24.157], [0.491, 2.568, 24.168], [2.979, 4.318, 22.408], [6.304, 5.286, 13.867], [1.547, 0.787, 18.631], [5.646, 7.161, 16.501], [0.304, 7.024, 16.509], [8.766, 9.671, 16.955], [1.547, 3.186, 14.184], [8.637, 1.339, 14.879], [1.523, 9.581, 20.541], [4.187, 0.836, 18.553], [9.487, 4.426, 18.554], [8.162, 9.73, 18.563], [3.496, 9.834, 16.816], [5.081, 10.475, 16.876], [9.95, 9.967, 15.552], [6.656, 3.897, 15.134], [8.47, 2.83, 15.465], [4.708, 7.788, 18.224], [4.297, 9.476, 20.258], [9.767, 6.34, 15.302], [1.217, 2.334, 15.662], [9.39, 9.344, 14.234], [1.985, 4.374, 18.713], [7.804, 2.581, 17.004], [8.937, 0.896, 18.896], [2.598, 2.562, 16.651], [0.764, 0.686, 15.29], [0.59, 8.708, 16.104]]}, "run_times": ["melt and quench of 2 cells with the learned potential PET-MAD, 64 runs (171 atoms): 2,806 to 5,474 s each on 4 vCPUs (AMD EPYC, Intel Xeon).", "r²SCAN relaxation, 127 runs (171 atoms): 115 to 875 s each on 16 vCPUs (AMD EPYC, Intel Xeon).", "HSE06 single point, 4 runs (171 atoms): 516 to 1,240 s each on 16 vCPUs (AMD EPYC, Intel Xeon)."]}